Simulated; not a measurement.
{"formula": "Li3TlTiS4", "space_group": "P-43m", "property": "point defect", "of": {"defect": "Co on Li's site"}, "method": {"name": "r²SCAN+rVV10 supercell at one k-point, searched from several starting structures in PBEsol, corrected for its size, and set against HSE06's band edges", "program": "VASP 6.6.1, with our DFT code for the band edges and the permittivity, and pydefect 0.10.1 for the correction", "known_error": "Twenty-nine levels of Ti to Cu, nearly all in tetrahedral semiconductors, were 0.2 eV from measured ones on average, but both in gaps of over 3.5 eV were 0.8 too high; formation energies were 0.5 eV off for Schottky and Frenkel pairs, nearly all in halides, and a like calculation of neutral oxygen vacancies was 0.8 eV off."}, "notes": ["Charges from +4 to −2 were calculated, in a supercell of 54 atoms whose images lie 10.5 Å apart. There, at one mean-value k-point, away from Γ, VASP relaxed 36 defect structures with PBEsol, and then, with r²SCAN+rVV10, the best at each charge that the defect held. A relaxation stops, often at its first step in the second functional, once it is predicted to gain under 4 meV more in the first or 8 meV in the second, and that gain is counted. One that runs out of steps may have up to 50 meV left. The size correction (after Kumagai and Oba) uses a static permittivity of 7.6.", "The remaining notes are on the crystal's structure and ground state.", "The gap in r²SCAN+rVV10 is typically 20 to 30% too narrow, by our tests."], "caution": "Some of these results are doubtful; see the notes after them.", "values": {"host_band_gap_eV": 3.6, "stable_charges": [1, 0, -1], "further_charges_may_be_stable": true, "transition_levels": [{"charges": "+1/0", "above_valence_band_eV": 1.88, "below_conduction_band_eV": 1.72}, {"charges": "0/-1", "above_valence_band_eV": 3.41, "below_conduction_band_eV": 0.19}], "formation_energy_with_fermi_level_at_valence_band_top_eV": {"+4": -1.08, "+3": -0.52, "+2": -1.28, "+1": -1.44, "0": 0.44, "-1": 3.85, "-2": 8.13}, "formation_energy_with_fermi_level_in_mid_gap_eV": 0.36, "growth_for_these_energies": {"favours_the_defect": "most", "chemical_potentials_from_elements_at_0_K_eV": {"Co": 0.0, "Li": -1.77}, "in_equilibrium_with": ["the phases into which the crystal would decompose, in its place", "elemental Co", "solid Li₂S from the Materials Project", "solid CoS from our own calculations"]}, "unpaired_electrons": {"+1": 3, "0": 2, "-1": 1}, "capture_of_a_carrier": {"charge_before": 0, "captures": "hole", "zero_phonon_line_eV": 1.88, "relaxation_energy_eV": 0.28, "mean_phonon_energy_meV": 43, "huang_rhys_factor": 6.5, "classical_barrier_to_nonradiative_capture_eV": 2.26, "emission_peak_if_radiative_eV": 1.6, "emission_width_at_300_K_eV": 0.31}}, "structure": {"cell": {"a": 6.075}, "sites": [["Li", "3c", 0, 0.5, 0.5], ["Tl", "1a", 0, 0, 0], ["Ti", "1b", 0.5, 0.5, 0.5], ["S", "4e", 0.2869, 0.2869, 0.2869]], "relaxed_in": "r²SCAN+rVV10", "starting_structure": "a calculated one, made by putting other elements into a structure from the Materials Project or the Crystallography Open Database and relaxing it with the learned potential PET-OMat"}, "ground_state": {"method": "r²SCAN+rVV10", "program": "our DFT code", "energy_above_hull_meV_per_atom": 75, "magnetic_order": "none"}, "notes_on_the_results": {"notes": ["Aligned by the mean electrostatic potential, HSE06's valence-band top lies 0.31 eV below r²SCAN+rVV10's, and its conduction-band bottom 0.39 eV above r²SCAN+rVV10's, whose gap is 2.91 eV with the supercell's settings. These values leave out spin–orbit coupling, which narrows the ground state's gap by 0.07 eV. Unless it is said below, a deep level stays put while those edges move, so its depth changes by that edge's shift.", "At a charge of +1, with three unpaired electrons and 86% of the atoms' spin on one Co, it has 4 S at 2.31 Å and 2 Ti at 2.87 Å, where Li had 4 S at 2.53 Å and 2 Ti at 3.04 Å. At a charge of 0, with two unpaired electrons and 82% of the atoms' spin on one Co, it has 4 S at 2.30 Å and 2 Ti at 2.82 Å, where Li had 4 S at 2.53 Å and 2 Ti at 3.04 Å. At a charge of −1, with one unpaired electron and 67% of the atoms' spin on one Co, it has 4 S at 2.29 Å and 2 Ti at 2.78 Å, where Li had 4 S at 2.53 Å and 2 Ti at 3.04 Å.", "These energies put the crystal 75 meV per atom above its competing phases of other formulas, so it is taken as level with them, which narrows the chemical potentials' range or fixes them.", "At a charge of 0 the defect can capture a hole from the valence-band top, which frees 1.88 eV. The atoms then move, by 2.0 amu^½ Å in mass-weighted distance, and give 0.28 eV to phonons, so the emission peaks at 1.60 eV. Of that relaxation, 0.17 eV is the correction for the cell's size, mostly for the ions' polarisation beyond it. The motion and its forces are only those within the cell. By the forces that set off that motion, the phonons' mean energy is 43 meV, and so the Huang–Rhys factor is 6.5. That makes the band 0.26 eV wide at half its height in the cold, and 0.31 eV at 300 K. The two states' parabolas cross 2.3 eV up, which is the classical barrier to capture without light. Any error in HSE06's gap passes into these energies. Stiff modes rule the phonons' mean energy, so the Huang–Rhys factor is a lower bound. This isn't the light of a transition within Co's own d or f shells, which wasn't calculated. The hole is taken from its band's edge, though by this method it first traps itself in this crystal, by 0.55 eV, which would lower the zero-phonon line by as much. In our tests in GaN, this method's emission peaks were 0.15 to 0.9 eV too low.", "At a charge of +4 at least one starting structure didn't settle, or rearranged the whole cell, and is left out. Where Co has a partly filled d or f shell, its levels are less sure, since r²SCAN misplaces such a shell. At a charge of −2 a state with two unpaired electrons lay lowest in PBEsol, but had some of its charge in a band. So the one that was kept, with no unpaired electrons, may be an excited state, and that charge more stable than it seems.", "With the Fermi level less than 1.44 eV above the valence-band top its energy is below zero, so it would form until it had pushed the Fermi level back. No growth is in equilibrium with so unstable a crystal. Its own atoms' chemical potentials are on average 0.08 eV higher than those that are used, and one element's may be many times that, which would shift the formation energies, but not the levels.", "At a charge of +3 and −2, where it isn't stable, the last carriers may be the band's own, which only so small a cell holds near the defect. The size correction reaches 2.9 eV, so the energy at a charge of +4 and +3 is less sure. The level (0/−1) lies inside r²SCAN's own conduction band, and would leave the gap if it moved with that edge to HSE06's. Only the nearest neighbours are listed, so longer bonds may be left out. In such a compound of Tl, HSE06's gap may be too wide as well as too narrow, and the levels' depths err with it. The edges' error also passes into the formation energies of charged states, and of those with a shallow or localised carrier."]}, "run_times": {"this_property": ["Our DFT code, r²SCAN single point, 2 runs (9 atoms): 7 s (256 k-points) and 8 s (54 k-points) on 4 vCPUs (AMD EPYC).", "Our DFT code, r²SCAN single point with band energies, 3 runs (9 atoms): from 8 s (54 k-points, bands at 19 k-points) to 8 s (5×5×5 k-mesh, bands at 4 k-points) on 4 vCPUs, summing to 24 s.", "Our DFT code, HSE06 single point with band energies, 2 runs (9 atoms, 54 k-points): 23 s (bands at 2 k-points) and 30 s (bands at 1 k-point) on 16 vCPUs (Intel Xeon).", "Our DFT code, r²SCAN DFPT Γ-point phonons, permittivity and Born charges with their ground state (9 atoms, 5×5×5 k-mesh, further k-points of its own for the field's response): 20 s on 16 vCPUs (Intel Xeon).", "pydefect, finite-size charge corrections, 41 runs: 2 to 3 s each on 4 vCPUs (AMD EPYC), summing to 88 s.", "Its runs, timed or not, include those on the perfect crystal, and any on an element, but not those behind its hull of competing phases."]}}